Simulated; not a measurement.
{"formula": "YCoF6", "space_group": "C2", "property": "orbital make-up of the electronic states", "method": {"name": "r²SCAN+U (U = 2.3 eV on Co), with Löwdin's projections of the states", "program": "our DFT code", "known_error": "In our tests on eleven compounds of Cr to Ni, VASP's U, which acts on other orbitals than our DFT code's, gave the d states 1 to 9 points more of the valence edge, in one made the lowest empty state another band's, and moved the d states' centre up by up to 0.4 eV and the anion's p down by up to 0.6 in the five where those were compared, while another choice of orbitals often changes a share by 10 to 60% of itself."}, "notes": ["Our DFT code projects the states on free atoms' orbitals, made orthogonal by Löwdin's method, and our own script averages over energy, so counts and shares are approximate.", "A shell's centre is the mean energy of the middle 80% of its filled states, over all its element's atoms, and its marks are the means around their 10% and 90% points. Its count includes its share of the bonds, so a formally empty shell has one too.", "What a shell has below the lowest energy that is counted, as in the 2s bands of N, O and F, is left out, so its count can be short.", "Energies are from the valence-band top, and states are counted down to −12 eV. A shell may have gaps between its marks, so its centre is a mean and needn't be a level. Weight in a distant band can pull a mark far out, and the centre too.", "The U lowers the filled states of the shell that it acts on and raises the empty ones, so these figures depend on its size.", "The shares of the highest filled and the lowest empty state are means over any states that are degenerate with them. Those within 0.3 eV can differ, since a flatter band nearby can outweigh that state.", "The rest of the states lies in shells that aren't named, such as most elements' outer s, or in no orbital, as between the atoms. Most metals' empty p shells aren't projected on, so their neighbours' counts and shares take in part of that weight.", "The d shell of Y is wide enough to take in part of the neighbours' states, so its weight in the filled states can be too high.", "The remaining notes are on the crystal's structure and ground state.", "In our tests on five chlorides and bromides, the gap in r²SCAN with a U was up to 1.5 eV too narrow. We have tested no fluoride, whose gap may be several eV too narrow.", "r²SCAN+U can choose the wrong magnetic order, or give one to a crystal that really has none.", "With a U, an order of the d orbitals can distort a crystal far more than it really does."], "caution": "The crystal's structure or ground state is in some doubt; see the notes after the results.", "structure": {"cell": {"a": 5.166, "b": 8.736, "c": 4.914, "beta": 90.02}, "sites": [["Y", "2a", 0, 0, 0], ["Co", "2b", 0, 0.3366, 0.5], ["F", "4c", 0.1414, 0.182, 0.7312], ["F", "4c", 0.1612, 0.4813, 0.7326], ["F", "4c", 0.199, 0.84, 0.7352]], "relaxed_in": "r²SCAN+U (U = 2.3 eV on Co)", "starting_structure": "a calculated one from the Alexandria database"}, "values": {"filled_shells": {"Y 4d": {"electrons_per_atom": 0.9, "centre_eV": -2.55, "lower_mark_eV": -4.1, "upper_mark_eV": -1.2}, "Co 3d": {"electrons_per_atom": 6.6, "centre_eV": -4.29, "lower_mark_eV": -6.4, "upper_mark_eV": -0.4}, "F 2p": {"electrons_per_atom": 5.6, "centre_eV": -1.98, "lower_mark_eV": -3.8, "upper_mark_eV": -0.8}}, "shares_within_0.3_eV_of_the_valence_band_top_percent": {"Co 3d": 51, "F 2p": 47, "Y 4d": 1, "the rest": 1}, "shares_within_0.3_eV_of_the_conduction_band_bottom_percent": {"Co 3d": 87, "F 2p": 12, "Y 4d": 1}, "shares_of_the_highest_filled_state_percent": {"Co 3d": 52, "F 2p": 47, "the rest": 1}, "shares_of_the_lowest_empty_state_percent": {"Co 3d": 86, "F 2p": 12, "Y 4d": 1, "the rest": 1}}, "ground_state": {"method": "r²SCAN+U", "program": "our DFT code", "energy_above_hull_meV_per_atom": 68, "magnetic_order": "antiferromagnetic"}, "notes_on_the_results": {"notes": ["The remaining notes are on the crystal's structure and ground state.", "The crystal's relaxation began in space group P312 with 8 atoms in the primitive cell, and didn't keep that symmetry.", "The electrons with a U may settle in several states, and this is the lowest that a search found in this cell."]}, "run_times": {"this_property": ["Our DFT code, r²SCAN+U single point with density of states (16 atoms, 108 k-points, 1,014-point k-mesh for the density of states, spin-polarised): 3.3 min on 16 vCPUs (AMD EPYC)."]}}